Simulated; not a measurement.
{"formula": "Zr3Co2Rh", "space_group": "P4/mmm", "property": "magnetic ground state among collinear orders", "method": {"name": "r²SCAN", "program": "dft", "known_error": "On metals of V to Ni other than oxides and halides in our tests, it told rightly whether a magnet has a net moment or is an antiferromagnet in 82 of 96, made strong magnets' net moments 14% too large on average, and gave moments to 13 of 22 that have no magnetic order. Its competing phases and elements may have used any of our builds. Put on one zero, their energies agreed within 0.13 meV per atom in nine of ten, but about one magnetic run in fifty ended in another state."}, "notes": ["The moments are spins alone, and a site's is that within a sphere whose radius is about 0.4 of its atom's shortest bond.", "A label such as Zr1 counts that element's sites, in the structure's order.", "The polarisation is averaged over about 0.1 eV.", "Moments that are too large can reverse the polarisation's sign, as they do in iron.", "r²SCAN puts the magnetic metals Cr, Fe and Co too low in energy beside many of their compounds, so one that has been made can seem unstable, most of all where that element is among its competing phases.", "In our tests r²SCAN made most magnetic metals' net moments too large, a few by over half. A weak moment can be several times too large, and even a large one may not be real."], "caution": "Some of these results are doubtful; see the notes after them.", "structure": {"cell": {"a": 3.247, "c": 9.642}, "sites": [["Zr", "1a", 0, 0, 0], ["Zr", "2g", 0, 0, 0.3287], ["Co", "2h", 0.5, 0.5, 0.1675], ["Rh", "1d", 0.5, 0.5, 0.5]], "relaxed_in": "r²SCAN", "starting_structure": "a calculated one from the Alexandria database"}, "values": {"magnetic_order": "ferromagnetic", "kind_of_order_is_decided_in_this_method": true, "net_moment_μB_per_formula_unit": 2.54, "magnetisation_T": 0.29, "site_moments_μB": {"Zr1": -0.16, "Zr2": -0.06, "Co": 1.58, "Rh": 0.13}, "spin_polarisation_at_fermi_level_percent": 47, "list_of_orders": [{"order": "parallel spins", "energy_meV_per_magnetic_atom": 0}, {"order": "spins opposed in none of the Co–Co pairs at 3.23 Å, none at 3.25 Å and all at 6.41 Å", "energy_meV_per_magnetic_atom": 11.4}, {"order": "spins opposed in none of the Co–Co pairs at 3.23 Å, 1/4 at 3.25 Å and none at 6.41 Å", "energy_meV_per_magnetic_atom": 16.4}, {"order": "spins opposed in all of the Co–Co pairs at 3.23 Å, none at 3.25 Å and none at 6.41 Å", "energy_meV_per_magnetic_atom": 32}]}, "ground_state": {"method": "r²SCAN", "program": "dft", "energy_above_hull_meV_per_atom": 17}, "notes_on_the_results": {"notes": ["By their coarse meshes of k-points, the list's energies can be several meV off.", "This is the lowest state found from 14 collinear starts. The list's distances and energies, per Co, are from rougher runs with fewer k-points, on the structure relaxed from parallel spins. With the two compared states relaxed and with the full k-points, the best other state lies 12.6 meV per Co higher. The list leaves out further states, from +43 up."]}}